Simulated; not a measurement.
{"formula": "BaP2O6", "space_group": "P2_1/c", "property": "infrared spectrum", "method": {"name": "r²SCAN, from the harmonic vibrations at Γ and the Born charges", "program": "dft", "known_error": "In our tests of r²SCAN on 200 measured infrared and Raman lines of 41 crystals, half of the frequencies were within 1.6% and nine in ten within 7%, soft ones worst, but no intensity was compared with a measurement."}, "notes": ["By symmetry, the optical modes are 27Ag + 27Bg, seen in Raman spectra alone; and 26Au + 25Bu, seen in infrared spectra alone.", "Only a few kinds of bond are examined in naming a mode's motion, so it may also stretch others.", "The lines are at their harmonic, transverse frequencies. Stability away from Γ wasn't calculated. Intensities are areas, averaged over directions and for a mole of the formula as it's written. A relative one has the largest as 100, and is null where symmetry forbids the line. Brackets give the direction of the field that is absorbed. Only the main shares of the kinetic energy are given.", "The remaining notes are on the crystal's structure and ground state.", "The gap in r²SCAN is typically 20 to 30% too narrow, by our tests."], "caution": "Some of these results are doubtful; see the notes after them.", "values": {"infrared_active_lines": 51, "strongest_line_cm-1": 1023, "its_intensity_km_per_mol": 895, "total_intensity_km_per_mol": 6195, "highest_polar_longitudinal_frequency_cm-1": 1311, "lines": [{"frequency_cm-1": 45, "symmetry": "Ag", "relative_intensity": null, "raman_active": true, "kinetic_energy": "Ba 48%, O 42%"}, {"frequency_cm-1": 52, "symmetry": "Au (∥ b)", "relative_intensity": 0, "raman_active": false, "kinetic_energy": "Ba 55%, O 35%"}, {"frequency_cm-1": 55, "symmetry": "Bg", "relative_intensity": null, "raman_active": true, "kinetic_energy": "Ba 47%, O 37%, P 16%"}, {"frequency_cm-1": 64, "symmetry": "Ag", "relative_intensity": null, "raman_active": true, "kinetic_energy": "Ba 76%, O 17%"}, {"frequency_cm-1": 68, "symmetry": "Au (∥ b)", "relative_intensity": 0, "raman_active": false, "kinetic_energy": "Ba 74%, O 18%"}, {"frequency_cm-1": 74, "symmetry": "Bg", "relative_intensity": null, "raman_active": true, "kinetic_energy": "O 57%, Ba 30%"}, {"frequency_cm-1": 90, "symmetry": "Ag", "relative_intensity": null, "raman_active": true, "kinetic_energy": "Ba 69%, O 20%"}, {"frequency_cm-1": 95, "symmetry": "Bu (⊥ b)", "relative_intensity": 4, "raman_active": false, "kinetic_energy": "O 52%, Ba 33%, P 15%"}, {"frequency_cm-1": 98, "symmetry": "Bu (⊥ b)", "relative_intensity": 7, "raman_active": false, "kinetic_energy": "Ba 54%, O 30%, P 15%"}, {"frequency_cm-1": 102, "symmetry": "Bg", "relative_intensity": null, "raman_active": true, "kinetic_energy": "Ba 67%, O 23%"}, {"frequency_cm-1": 105, "symmetry": "Ag", "relative_intensity": null, "raman_active": true, "kinetic_energy": "O 47%, Ba 34%, P 19%"}, {"frequency_cm-1": 107, "symmetry": "Bg", "relative_intensity": null, "raman_active": true, "kinetic_energy": "Ba 53%, O 35%"}, {"frequency_cm-1": 109, "symmetry": "Au (∥ b)", "relative_intensity": 2, "raman_active": false, "kinetic_energy": "O 44%, Ba 42%"}, {"frequency_cm-1": 116, "symmetry": "Ag", "relative_intensity": null, "raman_active": true, "kinetic_energy": "O 56%, P 24%, Ba 20%"}, {"frequency_cm-1": 117, "symmetry": "Bg", "relative_intensity": null, "raman_active": true, "kinetic_energy": "Ba 53%, O 37%"}, {"frequency_cm-1": 119, "symmetry": "Bu (⊥ b)", "relative_intensity": 5, "raman_active": false, "kinetic_energy": "Ba 70%, O 23%"}, {"frequency_cm-1": 120, "symmetry": "Au (∥ b)", "relative_intensity": 4, "raman_active": false, "kinetic_energy": "Ba 43%, O 39%, P 18%"}, {"frequency_cm-1": 129, "symmetry": "Bg", "relative_intensity": null, "raman_active": true, "kinetic_energy": "O 47%, P 28%, Ba 25%"}, {"frequency_cm-1": 129, "symmetry": "Ag", "relative_intensity": null, "raman_active": true, "kinetic_energy": "O 47%, Ba 39%"}, {"frequency_cm-1": 138, "symmetry": "Bu (⊥ b)", "relative_intensity": 4, "raman_active": false, "kinetic_energy": "O 70%, Ba 21%"}, {"frequency_cm-1": 142, "symmetry": "Au (∥ b)", "relative_intensity": 0, "raman_active": false, "kinetic_energy": "O 63%, P 19%, Ba 18%"}, {"frequency_cm-1": 150, "symmetry": "Ag", "relative_intensity": null, "raman_active": true, "kinetic_energy": "O 69%, P 24%"}, {"frequency_cm-1": 158, "symmetry": "Ag", "relative_intensity": null, "raman_active": true, "kinetic_energy": "O 87%"}, {"frequency_cm-1": 159, "symmetry": "Bg", "relative_intensity": null, "raman_active": true, "kinetic_energy": "O 70%, Ba 17%"}, {"frequency_cm-1": 163, "symmetry": "Au (∥ b)", "relative_intensity": 7, "raman_active": false, "kinetic_energy": "O 66%, Ba 18%, P 17%"}, {"frequency_cm-1": 168, "symmetry": "Bu (⊥ b)", "relative_intensity": 7, "raman_active": false, "kinetic_energy": "O 72%, Ba 20%"}, {"frequency_cm-1": 169, "symmetry": "Au (∥ b)", "relative_intensity": 1, "raman_active": false, "kinetic_energy": "O 82%, P 16%"}, {"frequency_cm-1": 181, "symmetry": "Au (∥ b)", "relative_intensity": 0, "raman_active": false, "kinetic_energy": "O 91%"}, {"frequency_cm-1": 183, "symmetry": "Bu (⊥ b)", "relative_intensity": 1, "raman_active": false, "kinetic_energy": "O 84%"}, {"frequency_cm-1": 189, "symmetry": "Bg", "relative_intensity": null, "raman_active": true, "kinetic_energy": "O 86%"}, {"frequency_cm-1": 198, "symmetry": "Ag", "relative_intensity": null, "raman_active": true, "kinetic_energy": "O 87%"}, {"frequency_cm-1": 202, "symmetry": "Bg", "relative_intensity": null, "raman_active": true, "kinetic_energy": "O 88%"}, {"frequency_cm-1": 204, "symmetry": "Bu (⊥ b)", "relative_intensity": 0, "raman_active": false, "kinetic_energy": "O 86%"}, {"frequency_cm-1": 219, "symmetry": "Bu (⊥ b)", "relative_intensity": 0, "raman_active": false, "kinetic_energy": "O 82%, P 17%"}, {"frequency_cm-1": 238, "symmetry": "Bg", "relative_intensity": null, "raman_active": true, "kinetic_energy": "O 74%, P 25%"}, {"frequency_cm-1": 249, "symmetry": "Au (∥ b)", "relative_intensity": 0, "raman_active": false, "kinetic_energy": "O 82%, P 18%"}, {"frequency_cm-1": 259, "symmetry": "Ag", "relative_intensity": null, "raman_active": true, "kinetic_energy": "O 93%"}, {"frequency_cm-1": 265, "symmetry": "Ag", "relative_intensity": null, "raman_active": true, "kinetic_energy": "O 83%, P 17%"}, {"frequency_cm-1": 280, "symmetry": "Au (∥ b)", "relative_intensity": 0, "raman_active": false, "kinetic_energy": "O 96%"}, {"frequency_cm-1": 295, "symmetry": "Bg", "relative_intensity": null, "raman_active": true, "kinetic_energy": "O 81%, P 19%"}, {"frequency_cm-1": 307, "symmetry": "Bu (⊥ b)", "relative_intensity": 0, "raman_active": false, "kinetic_energy": "O 76%, P 24%"}, {"frequency_cm-1": 319, "symmetry": "Bg", "relative_intensity": null, "raman_active": true, "kinetic_energy": "O 90%"}, {"frequency_cm-1": 326, "symmetry": "Ag", "relative_intensity": null, "raman_active": true, "kinetic_energy": "O 85%"}, {"frequency_cm-1": 330, "symmetry": "Bu (⊥ b)", "relative_intensity": 2, "raman_active": false, "kinetic_energy": "O 92%"}, {"frequency_cm-1": 337, "symmetry": "Au (∥ b)", "relative_intensity": 0, "raman_active": false, "kinetic_energy": "O 85%"}, {"frequency_cm-1": 342, "symmetry": "Ag", "relative_intensity": null, "raman_active": true, "kinetic_energy": "O 90%"}, {"frequency_cm-1": 344, "symmetry": "Bg", "relative_intensity": null, "raman_active": true, "kinetic_energy": "O 90%"}, {"frequency_cm-1": 349, "symmetry": "Au (∥ b)", "relative_intensity": 2, "raman_active": false, "kinetic_energy": "O 89%"}, {"frequency_cm-1": 361, "symmetry": "Bu (⊥ b)", "relative_intensity": 0, "raman_active": false, "kinetic_energy": "O 89%"}, {"frequency_cm-1": 374, "symmetry": "Bu (⊥ b)", "relative_intensity": 0, "raman_active": false, "kinetic_energy": "O 90%"}, {"frequency_cm-1": 376, "symmetry": "Bg", "relative_intensity": null, "raman_active": true, "kinetic_energy": "O 93%"}, {"frequency_cm-1": 415, "symmetry": "Ag", "relative_intensity": null, "raman_active": true, "kinetic_energy": "O 76%, P 24%"}, {"frequency_cm-1": 417, "symmetry": "Au (∥ b)", "relative_intensity": 20, "raman_active": false, "kinetic_energy": "O 66%, P 34%"}, {"frequency_cm-1": 427, "symmetry": "Bu (⊥ b)", "relative_intensity": 8, "raman_active": false, "kinetic_energy": "O 84%, P 15%"}, {"frequency_cm-1": 440, "symmetry": "Bg", "relative_intensity": null, "raman_active": true, "kinetic_energy": "O 85%, P 15%"}, {"frequency_cm-1": 450, "symmetry": "Au (∥ b)", "relative_intensity": 14, "raman_active": false, "kinetic_energy": "O 72%, P 28%"}, {"frequency_cm-1": 452, "symmetry": "Ag", "relative_intensity": null, "raman_active": true, "kinetic_energy": "O 74%, P 26%"}, {"frequency_cm-1": 462, "symmetry": "Ag", "relative_intensity": null, "raman_active": true, "kinetic_energy": "O 80%, P 20%"}, {"frequency_cm-1": 464, "symmetry": "Au (∥ b)", "relative_intensity": 10, "raman_active": false, "kinetic_energy": "O 87%"}, {"frequency_cm-1": 477, "symmetry": "Au (∥ b)", "relative_intensity": 3, "raman_active": false, "kinetic_energy": "O 73%, P 27%"}, {"frequency_cm-1": 477, "symmetry": "Bu (⊥ b)", "relative_intensity": 37, "raman_active": false, "kinetic_energy": "O 65%, P 35%"}, {"frequency_cm-1": 481, "symmetry": "Bg", "relative_intensity": null, "raman_active": true, "kinetic_energy": "O 73%, P 27%"}, {"frequency_cm-1": 482, "symmetry": "Ag", "relative_intensity": null, "raman_active": true, "kinetic_energy": "O 75%, P 25%"}, {"frequency_cm-1": 497, "symmetry": "Bu (⊥ b)", "relative_intensity": 4, "raman_active": false, "kinetic_energy": "O 72%, P 28%"}, {"frequency_cm-1": 515, "symmetry": "Bg", "relative_intensity": null, "raman_active": true, "kinetic_energy": "O 69%, P 30%"}, {"frequency_cm-1": 516, "symmetry": "Au (∥ b)", "relative_intensity": 2, "raman_active": false, "kinetic_energy": "O 75%, P 25%"}, {"frequency_cm-1": 541, "symmetry": "Ag", "relative_intensity": null, "raman_active": true, "kinetic_energy": "O 72%, P 28%"}, {"frequency_cm-1": 550, "symmetry": "Ag", "relative_intensity": null, "raman_active": true, "kinetic_energy": "O 70%, P 30%"}, {"frequency_cm-1": 553, "symmetry": "Au (∥ b)", "relative_intensity": 12, "raman_active": false, "kinetic_energy": "O 73%, P 27%"}, {"frequency_cm-1": 556, "symmetry": "Bu (⊥ b)", "relative_intensity": 14, "raman_active": false, "kinetic_energy": "O 74%, P 26%"}, {"frequency_cm-1": 568, "symmetry": "Bg", "relative_intensity": null, "raman_active": true, "kinetic_energy": "O 71%, P 29%"}, {"frequency_cm-1": 583, "symmetry": "Bu (⊥ b)", "relative_intensity": 2, "raman_active": false, "kinetic_energy": "O 70%, P 30%"}, {"frequency_cm-1": 592, "symmetry": "Bg", "relative_intensity": null, "raman_active": true, "kinetic_energy": "O 74%, P 26%"}, {"frequency_cm-1": 683, "symmetry": "Bg", "relative_intensity": null, "raman_active": true, "kinetic_energy": "P 62%, O 38%"}, {"frequency_cm-1": 684, "symmetry": "Bu (⊥ b)", "relative_intensity": 8, "raman_active": false, "kinetic_energy": "P 61%, O 39%"}, {"frequency_cm-1": 698, "symmetry": "Ag", "relative_intensity": null, "raman_active": true, "kinetic_energy": "O 63%, P 37%"}, {"frequency_cm-1": 706, "symmetry": "Au (∥ b)", "relative_intensity": 0, "raman_active": false, "kinetic_energy": "O 65%, P 35%"}, {"frequency_cm-1": 745, "symmetry": "Bu (⊥ b)", "relative_intensity": 12, "raman_active": false, "kinetic_energy": "O 64%, P 36%", "motion": "stretches P–O"}, {"frequency_cm-1": 758, "symmetry": "Bg", "relative_intensity": null, "raman_active": true, "kinetic_energy": "O 64%, P 36%", "motion": "stretches P–O"}, {"frequency_cm-1": 766, "symmetry": "Au (∥ b)", "relative_intensity": 5, "raman_active": false, "kinetic_energy": "P 68%, O 32%", "motion": "stretches P–O"}, {"frequency_cm-1": 776, "symmetry": "Ag", "relative_intensity": null, "raman_active": true, "kinetic_energy": "P 67%, O 33%", "motion": "stretches P–O"}, {"frequency_cm-1": 836, "symmetry": "Ag", "relative_intensity": null, "raman_active": true, "kinetic_energy": "O 86%", "motion": "stretches P–O"}, {"frequency_cm-1": 837, "symmetry": "Au (∥ b)", "relative_intensity": 64, "raman_active": false, "kinetic_energy": "O 86%", "motion": "stretches P–O"}, {"frequency_cm-1": 905, "symmetry": "Bu (⊥ b)", "relative_intensity": 76, "raman_active": false, "kinetic_energy": "O 82%, P 18%", "motion": "stretches P–O"}, {"frequency_cm-1": 943, "symmetry": "Bg", "relative_intensity": null, "raman_active": true, "kinetic_energy": "O 76%, P 24%", "motion": "stretches P–O"}, {"frequency_cm-1": 1023, "symmetry": "Bu (⊥ b)", "relative_intensity": 100, "raman_active": false, "kinetic_energy": "O 78%, P 22%", "motion": "stretches P–O"}, {"frequency_cm-1": 1032, "symmetry": "Bg", "relative_intensity": null, "raman_active": true, "kinetic_energy": "O 79%, P 21%", "motion": "stretches P–O"}, {"frequency_cm-1": 1040, "symmetry": "Au (∥ b)", "relative_intensity": 19, "raman_active": false, "kinetic_energy": "O 89%", "motion": "stretches P–O"}, {"frequency_cm-1": 1042, "symmetry": "Ag", "relative_intensity": null, "raman_active": true, "kinetic_energy": "O 89%", "motion": "stretches P–O"}, {"frequency_cm-1": 1060, "symmetry": "Ag", "relative_intensity": null, "raman_active": true, "kinetic_energy": "O 80%, P 20%", "motion": "stretches P–O"}, {"frequency_cm-1": 1062, "symmetry": "Au (∥ b)", "relative_intensity": 4, "raman_active": false, "kinetic_energy": "O 82%, P 18%", "motion": "stretches P–O"}, {"frequency_cm-1": 1101, "symmetry": "Bg", "relative_intensity": null, "raman_active": true, "kinetic_energy": "O 77%, P 23%", "motion": "stretches P–O"}, {"frequency_cm-1": 1104, "symmetry": "Bu (⊥ b)", "relative_intensity": 28, "raman_active": false, "kinetic_energy": "O 79%, P 21%", "motion": "stretches P–O"}, {"frequency_cm-1": 1109, "symmetry": "Bu (⊥ b)", "relative_intensity": 9, "raman_active": false, "kinetic_energy": "O 76%, P 24%", "motion": "stretches P–O"}, {"frequency_cm-1": 1112, "symmetry": "Bg", "relative_intensity": null, "raman_active": true, "kinetic_energy": "O 76%, P 24%", "motion": "stretches P–O"}, {"frequency_cm-1": 1145, "symmetry": "Ag", "relative_intensity": null, "raman_active": true, "kinetic_energy": "O 70%, P 30%", "motion": "stretches P–O"}, {"frequency_cm-1": 1151, "symmetry": "Au (∥ b)", "relative_intensity": 1, "raman_active": false, "kinetic_energy": "O 68%, P 32%", "motion": "stretches P–O"}, {"frequency_cm-1": 1239, "symmetry": "Ag", "relative_intensity": null, "raman_active": true, "kinetic_energy": "O 54%, P 46%", "motion": "stretches P–O"}, {"frequency_cm-1": 1242, "symmetry": "Bg", "relative_intensity": null, "raman_active": true, "kinetic_energy": "O 54%, P 46%", "motion": "stretches P–O"}, {"frequency_cm-1": 1246, "symmetry": "Ag", "relative_intensity": null, "raman_active": true, "kinetic_energy": "O 55%, P 45%", "motion": "stretches P–O"}, {"frequency_cm-1": 1246, "symmetry": "Au (∥ b)", "relative_intensity": 71, "raman_active": false, "kinetic_energy": "O 54%, P 46%", "motion": "stretches P–O"}, {"frequency_cm-1": 1248, "symmetry": "Bu (⊥ b)", "relative_intensity": 95, "raman_active": false, "kinetic_energy": "O 54%, P 46%", "motion": "stretches P–O"}, {"frequency_cm-1": 1255, "symmetry": "Bu (⊥ b)", "relative_intensity": 25, "raman_active": false, "kinetic_energy": "O 53%, P 47%", "motion": "stretches P–O"}, {"frequency_cm-1": 1257, "symmetry": "Bg", "relative_intensity": null, "raman_active": true, "kinetic_energy": "O 54%, P 46%", "motion": "stretches P–O"}, {"frequency_cm-1": 1297, "symmetry": "Au (∥ b)", "relative_intensity": 0, "raman_active": false, "kinetic_energy": "O 54%, P 46%", "motion": "stretches P–O"}]}, "structure": {"cell": {"a": 7.539, "b": 6.932, "c": 11.783, "beta": 124.72}, "sites": [["Ba", "4e", 0.1805, 0.0967, 0.3236], ["P", "4e", 0.2069, 0.7045, 0.5781], ["P", "4e", 0.4565, 0.6068, 0.3363], ["O", "4e", 0.0648, 0.6836, 0.6281], ["O", "4e", 0.1134, 0.7255, 0.9357], ["O", "4e", 0.2901, 0.0302, 0.8174], ["O", "4e", 0.3171, 0.0029, 0.1021], ["O", "4e", 0.4069, 0.6591, 0.1849], ["O", "4e", 0.4985, 0.7087, 0.9128]], "relaxed_in": "r²SCAN", "starting_structure": "a measured one from the Crystallography Open Database"}, "ground_state": {"method": "r²SCAN", "program": "dft", "energy_above_hull_meV_per_atom": 0, "magnetic_order": "none"}, "notes_on_the_results": {"notes": ["The second strongest line, at 1248 cm⁻¹, is 95% as strong as the strongest, so a small error could make them change places.", "The Born charges, as means over directions and each element's atoms, are 2.79 for Ba, 3.56 for P and −1.65 for O. A line's dipole needn't follow from the mean Born charges, since their principal values run from −3.54 to −0.91 for O."]}, "run_times": {"this_property": ["r²SCAN DFPT Γ-point phonons, permittivity and Born charges with their ground state (36 atoms, 24 k-points, further k-points of its own for the field's response): 3.0 min on 16 vCPUs (Intel Xeon)."]}}